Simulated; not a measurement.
{"formula": "Ta5Rh4Ir", "space_group": "P4/mmm", "property": "plasma frequency and Fermi velocity", "method": {"name": "r²SCAN", "program": "The DFT code and BoltzTraP2 26.3.1", "known_error": "In our tests on 28 metals, its plasma frequencies missed the measured ones by 13% in the median and were mostly too high, most of all in the magnets Fe and FeSn, at 1.7 and 2.6 times the measured."}, "notes": ["BoltzTraP2 interpolated the bands from 867 irreducible k-points. The sums over the Fermi surface are at 300 K, without spin–orbit coupling. The plasma frequency is Drude's, unscreened. All electrons are taken to have one mean free path λ, which isn't calculated. Correlations that make electrons heavier are left out."], "values": {"plasma_frequency_eV": 6.94, "rms_fermi_velocity_1e5_m_per_s": 6.42, "resistivity_times_mean_free_path_1e-16_ohm_m2": 6.84, "lowest_plasma_frequency_eV": 6.41, "highest_plasma_frequency_eV": 7.19, "resistivity_times_mean_free_path_along_best_axis_1e-16_ohm_m2": 6.28, "resistivity_times_mean_free_path_along_worst_axis_1e-16_ohm_m2": 8.34}, "structure": {"cell": {"a": 2.863, "c": 19.103}, "sites": [["Ta", "1a", 0, 0, 0], ["Ta", "2g", 0, 0, 0.1995], ["Ta", "2g", 0, 0, 0.3996], ["Rh", "2h", 0.5, 0.5, 0.1001], ["Rh", "2h", 0.5, 0.5, 0.299], ["Ir", "1d", 0.5, 0.5, 0.5]], "relaxed_in": "r²SCAN", "starting_structure": "a calculated one from the Alexandria database"}, "ground_state": {"method": "r²SCAN", "program": "dft", "energy_above_hull_meV_per_atom": 64, "magnetic_order": "none"}, "notes_on_the_results": {"notes": ["The plasma frequency is 7.19 eV in the ab plane and 6.41 along c, with a root mean square of 6.94. On their own k-mesh, these sums have 0.70 states per eV and atom at the Fermi level.", "The resistivity times λ is 6.28 × 10⁻¹⁶ Ω m² in the ab plane and 8.34 along c, with a harmonic mean of 6.84."]}, "run_times": {"this_property": ["r²SCAN single point with band energies (10 atoms, 288 k-points, bands at 70 k-points): 15 s on 4 vCPUs (AMD EPYC).", "r²SCAN single point with band energies, 6 runs (10 atoms, 288 k-points): from 8 s (bands at 155 k-points) to 30 s (bands at 867 k-points) on 16 vCPUs, summing to 99 s.", "BoltzTraP2, band interpolation and Boltzmann transport, 4 runs (10 atoms): from 20 s (14 bands, 70 irreducible k-points) to 29 s (15 bands, 867 irreducible k-points) on 4 vCPUs (AMD EPYC), summing to 96 s.", "Together these used 34 vCPU-minutes."]}}